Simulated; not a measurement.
{"formula": "LaYZnGa", "space_group": "F-43m", "property": "orbital make-up of the electronic states", "method": {"name": "r²SCAN, with Löwdin's projections of the states", "program": "our DFT code", "known_error": "In our tests on 61 crystals, our DFT code and VASP agreed within 0.05 eV on a centre and 1 point on a share nine times in ten, but another choice of orbitals often changes a share by 10 to 60% of itself, and typically moves a centre by 0.1 eV, or by 0.3 for an early metal's d and 0.7 for a metal's p."}, "notes": ["Our DFT code projects the states on free atoms' orbitals, made orthogonal by Löwdin's method, and our own script averages over energy, so counts and shares are approximate.", "A shell's centre is the mean energy of the middle 80% of its filled states, over all its element's atoms, and its marks are the means around their 10% and 90% points. Its count includes its share of the bonds, so a formally empty shell has one too.", "In our tests against measurement (in arXiv:1505.05245 and arXiv:2007.11150), r²SCAN put the d states of Zn and Cd 1.6 to 3.2 eV too high.", "Energies are from the Fermi level, and states are counted down to −12 eV, or −17 for La 5d, Y 4d, Zn 3d, Ga 4s and Ga 4p. A shell may have gaps between its marks, so its centre is a mean and needn't be a level. Weight in a distant band can pull a mark far out, and the centre too.", "Densities of states are of both spins, and are converged to about 5%, except beside narrow peaks and in dips. Those at the Fermi level are averaged over about 0.1 eV, so beside a steep edge they take in its tail.", "The rest of the states lies in shells that aren't named, such as most elements' outer s, or in no orbital, as between the atoms. Most metals' empty p shells aren't projected on, so their neighbours' counts and shares take in part of that weight.", "The d shells of La and Y are wide enough to take in part of the neighbours' states, so their weight in the filled states and at the Fermi level can be too high.", "The f shell of La is empty in the free atom, so its count is mixed in from other states, and its weight in the filled states and at the Fermi level depends much on the projection."], "values": {"filled_shells": {"La 5d": {"electrons_per_atom": 2.6, "centre_eV": -1.87, "lower_mark_eV": -5.2, "upper_mark_eV": -0.2}, "La 4f": {"electrons_per_atom": 0.2, "centre_eV": -0.95, "lower_mark_eV": -3.5, "upper_mark_eV": -0.1}, "Y 4d": {"electrons_per_atom": 2.0, "centre_eV": -1.67, "lower_mark_eV": -5.1, "upper_mark_eV": -0.1}, "Zn 3d": {"electrons_per_atom": 9.9, "centre_eV": -7.26, "lower_mark_eV": -7.3, "upper_mark_eV": -7.2}, "Ga 4s": {"electrons_per_atom": 1.2, "centre_eV": -5.95, "lower_mark_eV": -6.9, "upper_mark_eV": -4.0}, "Ga 4p": {"electrons_per_atom": 2.4, "centre_eV": -1.46, "lower_mark_eV": -3.6, "upper_mark_eV": -0.4}}, "states_at_the_fermi_level_per_eV_per_atom": 0.74, "mean_states_per_eV_per_atom_in_ranges_from_the_fermi_level": {"−1.5 to 0 eV": 0.73, "−0.3 to 0 eV": 0.91, "0 to 0.3 eV": 0.61, "0 to 1.5 eV": 0.89}, "shares_at_the_fermi_level_percent": {"Y 4d": 39, "La 5d": 38, "Ga 4p": 6, "La 4f": 4, "Ga 4s": 1, "the rest": 12}, "states_at_the_fermi_level_per_eV_per_atom_of_its_element": {"La 5d": 1.12, "La 4f": 0.11, "Y 4d": 1.17, "Zn 3d": 0.014, "Ga 4s": 0.037, "Ga 4p": 0.18}}, "structure": {"cell": {"a": 7.347}, "sites": [["La", "4a", 0, 0, 0], ["Y", "4b", 0.5, 0.5, 0.5], ["Zn", "4c", 0.25, 0.25, 0.25], ["Ga", "4d", 0.75, 0.75, 0.75]], "relaxed_in": "r²SCAN", "starting_structure": "a calculated one from the Alexandria database"}, "ground_state": {"method": "r²SCAN", "program": "our DFT code", "energy_above_hull_meV_per_atom": 48, "magnetic_order": "none"}, "notes_on_the_results": {"notes": ["Within 1.5 eV of the Fermi level the density of states, per eV and atom and averaged over about 0.1 eV, is highest (1.88) at +1.45 eV. Within 1.5 eV of the Fermi level it is lowest (0.29) at +0.65 eV."]}, "run_times": {"this_property": ["Our DFT code, r²SCAN single point with density of states (4 atoms, 9×9×9 k-mesh, 16×16×16 k-mesh for the density of states): 25 s on 4 vCPUs (AMD EPYC)."]}}